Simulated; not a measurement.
{"formula": "Rb2ZrIBr5", "space_group": "I4mm", "property": "spin–orbit splittings at the band edges", "method": {"name": "r²SCAN with spin–orbit coupling", "program": "dft", "known_error": "In our tests on 11 semiconductors with no atom heavier than tellurium, r²SCAN's split-off energies were typically 5% under the measured ones (in Carrier and Wei, arXiv:cond-mat/0403409), while its gaps are usually too narrow, and its spin splittings have had only one test against measurement (Sakano et al., arXiv:1205.3005)."}, "notes": ["The bands, and so the gap, were made self-consistent with spin–orbit coupling, with no atom moved.", "The remaining notes are on the crystal's structure and ground state.", "The gap of a halide in r²SCAN+rVV10 is typically 25 to 35% too narrow, by our tests.", "With spin–orbit coupling a gap in r²SCAN+rVV10 is usually too narrow, so it needn't be nearer the real one than the gap without."], "caution": "Some of these results are doubtful; see the notes after them.", "values": {"r²SCAN_gap_without_the_coupling_eV": 2.55, "r²SCAN_gap_with_the_coupling_eV": 2.3, "valence_top_at": "Γ", "conduction_bottom_at": "Γ", "valence_spin_splitting_meV": 0, "valence_spin_splitting_coefficient_α_eV_Å": "under 0.05", "conduction_spin_splitting_meV": 0, "conduction_spin_splitting_coefficient_α_eV_Å": "under 0.05"}, "structure": {"cell": {"a": 7.556, "c": 10.971}, "sites": [["Rb", "4b", 0, 0.5, 0], ["Zr", "2a", 0, 0, 0.247], ["I", "2a", 0, 0, 0.5095], ["Br", "2a", 0, 0, 0.0074], ["Br", "8c", 0.2452, 0.2452, 0.2531]], "relaxed_in": "r²SCAN+rVV10", "starting_structure": "a calculated one from the Alexandria database"}, "ground_state": {"method": "r²SCAN+rVV10", "program": "dft", "energy_above_hull_meV_per_atom": 8, "magnetic_order": "none"}, "notes_on_the_results": {"notes": ["Without the coupling, the valence edge at Γ has three levels within 312 meV. With it, the second pair of levels there lies 200 meV lower than the first, and the third 587 meV lower. The closest fit to one threefold level has a split-off energy of 404 meV. That doesn't count as a value, since levels so far apart may be unrelated, and fit by chance.", "Without the coupling, the conduction edge isn't a threefold level that lies clear of the other bands, so it gets no split-off energy.", "Spins at the valence edge: the band's two branches lie within 1 meV of each other. Near Γ they have no splitting that is linear in k, or one with a coefficient under 0.05 eV Å. The fit gives about 0.034, which is too small to be resolved here.", "Spins at the conduction edge: the band's two branches lie within 1 meV of each other. Near Γ they have no splitting that is linear in k, or one with a coefficient under 0.05 eV Å. The fit gives about 0.012, which is too small to be resolved here."]}, "run_times": {"this_property": ["r²SCAN single point, 2 runs (9 atoms): 9 s (3×3×3 k-mesh) and 19 s (5×5×5 k-mesh) on 4 vCPUs (Intel Xeon).", "r²SCAN single point with band energies, 2 runs (9 atoms, 3×3×3 k-mesh): 16 s (bands at 12 k-points) and 38 s (bands at 42 k-points) on 4 vCPUs (Intel Xeon).", "r²SCAN+SOC single point with band energies (9 atoms, 3×3×3 k-mesh, with a search for the band edges over many further k-points): 32 s on 16 vCPUs (Intel Xeon).", "Together these used 14 vCPU-minutes."]}}